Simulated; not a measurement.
{"formula": "Y3CrC3", "space_group": "Cmcm", "property": "electric field gradients and quadrupole couplings", "method": {"name": "r²SCAN", "program": "dft", "known_error": "In our tests on 74 crystals, none a known magnet or with a U, 83 quadrupole couplings lay typically 10% from the measured ones, but small ones can be far off, and in four salts with nearly degenerate d orbitals Fe's Mössbauer splittings were mostly 1.6 to 3 times too large."}, "notes": ["The gradients are for atoms at rest. Vzz is the tensor's principal value of largest size. A coupling is the size of eQVzz/h, for the isotope's tabulated quadrupole moment Q (Stone, IAEA, INDC(NDS)-0833, 2021). A site's number counts its element's sites in the structure's order.", "The gradients are those of the magnetic state, whose order, uneven filling of the orbitals or slight distortion can give a site a gradient or an asymmetry that the structure's symmetry forbids. Where it makes a site's atoms differ, the largest is given. An NQR line leaves out the hyperfine field of that order, which would split it."], "caution": "Some of these results are doubtful; see the notes after them.", "values": {"sites": {"Y1": {"Vzz_1e21_V_per_m2": -4.32, "asymmetry": 0.91}, "Y2": {"Vzz_1e21_V_per_m2": -5.94, "asymmetry": 0.67}, "Cr": {"Vzz_1e21_V_per_m2": 8.86, "asymmetry": 0.83, "Vzz_axis": "along c", "isotope": "53Cr", "quadrupole_coupling_size_MHz": 32.1, "highest_NQR_line_MHz": 17.8}, "C1": {"Vzz_1e21_V_per_m2": 1.86, "asymmetry": 0.76}, "C2": {"Vzz_1e21_V_per_m2": -1.99, "asymmetry": 0.2}}}, "structure": {"cell": {"a": 8.557, "b": 10.415, "c": 5.104}, "sites": [["Y", "4c", 0, 0.1099, 0.25], ["Y", "8g", 0.2104, 0.3816, 0.25], ["Cr", "4c", 0, 0.6973, 0.25], ["C", "4c", 0, 0.8737, 0.25], ["C", "8g", 0.195, 0.6252, 0.25]], "relaxed_in": "r²SCAN", "starting_structure": "a calculated one, made by putting other elements into a structure from the Materials Project or the Crystallography Open Database and relaxing it with the learned potential PET-OMat"}, "ground_state": {"method": "r²SCAN", "program": "dft", "energy_above_hull_meV_per_atom": 0, "magnetic_order": "ferromagnetic"}, "notes_on_the_results": {"notes": ["By Löwdin's projections, Cr's d orbitals hold 4.98 electrons, and dxy + dx²−y² − (dxz + dyz)/2 − dz² is −0.21, with z along the axis of Vzz. These counts move charge from anions to cations, so they compare only between sites with like neighbours, and to about 0.03 electron. A positive imbalance makes Vzz more positive, but uneven p orbitals, which aren't counted, often outweigh it.", "At Y1, Y2, C1 and C2, a coarser mesh of k-points may change the gradient by up to a quarter, or by 0.04 × 10²¹ V/m² where it is small.", "Where the asymmetry is near 1, Vzz's sign and axis say little.", "The remaining notes are on the crystal's structure and ground state.", "DFT often gives a metal weak moments that the real one lacks, so this one's may not be real."]}, "run_times": {"this_property": ["r²SCAN single point with electric field gradients, 2 runs (14 atoms, spin-polarised): 33 s (384 k-points) and 83 s (900 k-points) on 16 vCPUs (AMD EPYC).", "r²SCAN single point (14 atoms, 384 k-points, spin-polarised): 41 s on 16 vCPUs (AMD EPYC).", "Together these used 42 vCPU-minutes."]}}